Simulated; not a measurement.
{"property": "adsorption energy", "adsorbate": "Hf(NMe2)4", "adsorbate_name": "tetrakis(dimethylamido)hafnium", "adsorbate_formula": "C8H24HfN4", "surface": "bare Al(111)", "series": ["Adsorption of compounds of Hf on bare Al(111), changing the ligands", "Adsorption of the compounds M(NMe2)4 on bare Al(111), changing the central atom M", "Adsorption of Hf(NMe2)4 on the close-packed faces of bare metals, changing the metal"], "definition": "The energy of the slab with one adsorbate, less those of the relaxed clean slab and the free adsorbate, so that a negative one means binding. It has no zero-point, thermal or spin–orbit term.", "method": "Plane-wave PAW DFT, with a dipole correction and Gaussian smearing of 0.2 eV, extrapolated to none. r²SCAN+rVV10 relaxed the slabs at a cutoff of 570 eV with a shifted 2×2 mesh, and their energies are single points with a Γ-centred 3×3 mesh. rev-vdW-DF2 and vdW-DF2 each relaxed the lowest structure and its references again, with no search of its own (so a looser form may be lower in it) and with the slab scaled to its own lattice, at 510 eV (570 for vdW-DF2). The free adsorbate is in a box, at Γ with 0.01 eV of smearing, relaxed from a conformer that the learned potential OrbMol chose. The DFT code's cutoffs are the middle of a smooth edge, and its single points have its search for lower electronic states. The slab's runs have no spin.", "slab": "The slab was cut from the bulk crystal, with 4 atomic layers. The lowest 2 are held at the bulk's places. Its cell has 64 Al, and one adsorbate on one side, which is 0.91 per nm².", "search": "The learned potential PET-MAD with D3 and another learned potential proposed poses from 240 starts and 48 further moves. DFT took a few steps in 6 trials, and went on to relax 2. The search was for the whole molecule, and didn't look for its reactions, whose products may lie much lower. Starts were put in contact, so a barrier may lie between the gas and a structure here.", "known_errors": "Against 16 measured energies of NH₃ and small organic molecules on Cu, Ag, Au and Pt, r²SCAN+rVV10 failed our check. It missed them by 0.22 eV on average (31% of their mean), always binding too strongly, and changes between like cases by 0.22 eV (42%). The other methods' errors in the energies were 11% in rev-vdW-DF2, 34% in vdW-DF2 and 55% in RPBE (4 cases). None of those adsorbates had Hf. Against the RPA on its own structures, on Cu, Ru, Mo and TiN, r²SCAN+rVV10 bound molecules more strongly by 0.42 eV on average (44%, in 38 cases), and atoms and radicals by 0.45 eV (12%, in 17). rev-vdW-DF2 did so by 21% and 13%. In 70 random cases, two searches that were at least as thorough as this one differed by over 0.05 eV in five (by up to 1.2 eV, or about 50%), and in a sixth only one of them found a minimum with the molecule whole. So a lower structure is missed in a few per cent or more. In 25 cases, 1.3 to 2 times the area moved the energy by 0.02 eV on average (1%), and 0.19 at most. On ten metallic faces two more held layers moved CO's and O's energies by 0.06 eV on average (2%), and by 0.13 at most.", "doubts": ["Some of these results are doubtful; see the notes after them."], "adsorption_energy_eV": {"r²SCAN+rVV10": -1.81, "rev-vdW-DF2": -1.78, "vdW-DF2": -1.1}, "agreement": "The 3 functionals agree on the sign. They span 0.71 eV, or 39% of r²SCAN+rVV10's value.", "log10_of_the_desorption_rate_per_s": {"about": "Only an estimate, which takes the binding energy for the barrier. Its prefactor of 1e16 per second is assumed, and could be off by two or three powers of ten. Each 0.1 eV of error in the energy is about another, and r²SCAN+rVV10 mostly binds too strongly, so the true rate is probably higher, and may lie outside the range. A reaction may come first.", "150 °C": {"r²SCAN+rVV10": -6, "range_over_the_functionals": [-6, 3]}, "300 °C": {"r²SCAN+rVV10": 0, "range_over_the_functionals": [0, 6]}}, "in_r²SCAN+rVV10": {"geometry": {"about": "A bond here is a distance within 0.4 Å of the sum of two covalent radii, or 0.3 Å with H.", "binding": "2 of its N are each bonded to 1 Al of the surface; its Hf is bonded to 2 Al of the surface.", "bonds_to_the_surface": {"adsorbate N (which had bonds to 2 C and 1 Hf) to surface Al": {"ang": [1.98, 1.99], "bond_index_ICOBI": [0.55, 0.55]}, "adsorbate Hf (which had bonds to 4 N) to surface Al": {"ang": [3.12, 3.12], "bond_index_ICOBI": [0.24, 0.24]}}, "height_of_its_lowest_N_over_the_outermost_Al_ang": 2.48, "its_most_changed_bonds_free_and_adsorbed_ang": {"Hf–N": [[2.034, 2.348], [2.035, 2.34], [2.034, 2.03], [2.034, 2.03]], "C–N": [[1.445, 1.476], [1.445, 1.475], [1.449, 1.477], [1.449, 1.475]], "C–H": [[1.1, 1.09], [1.101, 1.095], [1.096, 1.09], [1.101, 1.095]]}, "largest_move_in_the_slab_but_for_H_ang": {"Al": 0.53}, "shortest_distance_to_its_periodic_images_ang": 3.45}, "parts_of_the_energy_eV": {"straining_the_slab": 0.57, "straining_the_adsorbate": 2.96, "between_its_periodic_images_without_the_slab": -0.04, "joining_the_two_in_those_shapes": -5.3}, "rVV10's_term_within_the_whole_eV": -0.88, "bader_charges_e": {"warning": "Some basins in these runs were ill defined or lay off the nuclei, so these charges are less sure than usual.", "net_on_the_adsorbate's_atoms": -0.59, "at_its_closest_bonds_before_and_after": {"adsorbate N (which had bonds to 2 C and 1 Hf)": [-1.27, -1.44], "adsorbate Hf (which had bonds to 4 N)": [2.4, 2.23], "surface Al": [0.01, 0.81]}}, "dipole_of_the_free_adsorbate_debye": 0.01, "work_function_clean_and_covered_eV": [4.17, 2.88], "other_relaxed_structures": [{"binding": "1 of its N is bonded to 1 Al of the surface.", "closest_bonds": ["adsorbate N (which had bonds to 2 C and 1 Hf) to surface Al, 2.02 Å"], "energy_from_the_same_zero_eV": -1.33}], "structure": {"about": "In Å, from the slab's nearest atom, with z along the outward normal.", "cell_ang": [[11.281, 0.0, 0.0], [-5.641, 9.77, 0.0], [0.0, 0.0, 31.0]], "adsorbate": ["Hf -2.08 1.21 2.29", "C -3.91 -1.19 3.22", "N -2.90 -0.19 3.51", "C -2.38 -0.38 4.85", "H -3.49 -2.20 3.29", "H -4.75 -1.13 3.93", "H -4.30 -1.07 2.21", "H -3.14 -0.16 5.62", "H -1.51 0.25 5.04", "H -2.07 -1.43 5.00", "C -0.19 -1.36 2.55", "N -0.09 0.00 1.98", "C 1.09 0.62 2.61", "H -0.24 -1.31 3.64", "H -1.08 -1.87 2.18", "H 0.69 -1.95 2.28", "H 1.29 1.61 2.19", "H 1.98 0.01 2.45", "H 0.94 0.73 3.69", "C -5.25 1.78 2.62", "N -4.07 2.41 1.99", "C -3.98 3.77 2.56", "H -5.10 1.68 3.71", "H -5.43 0.79 2.21", "H -6.15 2.39 2.45", "H -3.09 4.29 2.20", "H -4.86 4.36 2.29", "H -3.93 3.72 3.66", "C -1.74 2.86 4.82", "N -1.24 2.63 3.48", "C -0.22 3.61 3.16", "H -2.61 2.24 5.04", "H -0.98 2.64 5.58", "H -2.04 3.91 4.95", "H 0.18 3.47 2.16", "H -0.63 4.63 3.21", "H 0.62 3.56 3.87"], "nearest_atoms_of_the_slab": ["Al 0.00 0.00 0.00", "Al -4.16 2.42 0.01", "Al -1.36 -2.47 -0.62", "Al -2.78 4.88 -0.60", "Al 1.46 2.42 -0.61", "Al -5.60 -0.01 -0.59", "Al 1.44 -2.44 -0.59", "Al -5.58 4.85 -0.59", "Al 0.05 4.88 -0.56", "Al -4.19 -2.48 -0.56", "Al -1.36 2.45 -0.48", "Al -2.79 -0.04 -0.48", "Al 2.84 -0.01 -0.58", "Al -6.98 2.42 -0.58"]}}, "as_the_other_functionals_relaxed_it": {"rev-vdW-DF2": {"lattice_longer_by_percent": 1.3, "bond_from_its_N_to_Al_ang": 1.99}, "vdW-DF2": {"lattice_longer_by_percent": 2.6, "bond_from_its_N_to_Al_ang": 2.0}}, "orbital_levels_from_the_vacuum_eV": {"about": "An empty level within 1.2 eV of the vacuum is left out.", "r²SCAN+rVV10": {"free_adsorbate": {"highest_filled": -4.74}}}, "notes_on_the_results": {"doubts": ["In vdW-DF2 an atom of the slab far from the adsorbate moved by 0.2 Å, so that value may depend on the size of the cell, and compare two forms of the slab."]}, "runs_below": "They are those on the slab with its adsorbate, and any that ran out of memory. The references' had like inputs, and are left out with their warnings. The first steps were stopped after six on purpose, which the DFT code can call a failure.", "run_times": ["run in the DFT code that needed more memory: 73 s on 8 vCPUs (AMD EPYC).", "relaxations with a learned potential, and not DFT (101 atoms): 17 s on one shared H100.", "search for poses with the learned potential PET-MAD-S 1.6.0 and D3 (101 atoms): 1,855 s on 16 vCPUs (AMD EPYC).", "r²SCAN+rVV10 first steps from several poses in the DFT code, 2 runs (101 atoms): 243 to 727 s each on 8 vCPUs (AMD EPYC).", "r²SCAN+rVV10 relaxation (101 atoms): 49 s on 8 vCPUs (AMD EPYC).", "r²SCAN+rVV10 single point, 2 runs (101 atoms): 247 to 295 s each on 8 vCPUs (AMD EPYC).", "rev-vdW-DF2 relaxation (101 atoms): 352 s on 8 vCPUs (AMD EPYC).", "rev-vdW-DF2 single point (101 atoms): 50 s on 8 vCPUs (AMD EPYC).", "vdW-DF2 relaxation (101 atoms): 229 s on 8 vCPUs (AMD EPYC).", "vdW-DF2 single point (101 atoms): 87 s on 8 vCPUs (AMD EPYC)."]}